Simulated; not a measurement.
{"step": "C2H2* → CHC* + H*", "face": "θ-CuAl₂(001)", "about": "Part of a network of reactions for the thermal atomic layer deposition of CuAl2 on itself. The slab was cut from the crystal at rev-vdW-DF2's lattice (a = 6.044, c = 4.870 Å), and is 7.1 Å thick, with its lowest 55% of atoms held and Al outermost. In rev-vdW-DF2 it had the lowest surface energy of 29 endings of 9 low-index faces that aren't polar, each in its smallest cell, at chemical potentials midway between those of the film's equilibria with its two neighbouring solids. In rev-vdW-DF2's tests of this slab with Cl, CO and an adatom, a finer k-mesh than the energies' moved an energy of adsorption by up to 0.07 eV (5.8%), a wider cell (where the site was the same) by 0.02 eV (1.8%), and more held layers by 0.10 eV (8.0%), where the percentages are of those energies' mean size. The film is taken to be this form of the crystal, though it may grow in another, or be amorphous.", "method": "Plane-wave PAW DFT in our DFT code. rev-vdW-DF2 made the structures and vibrations, from starts that learned potentials proposed, and r²SCAN+rVV10, optB88-vdW and RPBE are single points on those structures. optB88-vdW is close kin to rev-vdW-DF2, so their agreement shows little, and RPBE has no dispersion, so it binds large fragments too weakly. A star marks what is adsorbed. Each fragment is alone in its cell on a clean face, where a film that grows is crowded and rough. Energies are electronic, with no zero-point energy unless they say so. The slab is Al64Cu24, with its lowest 48 atoms held, in a cell of 1.46 nm² by 22.5 Å, with a dipole correction. Its k-mesh is 3×3 for structures and 3×3 for energies, which are extrapolated from a Gaussian smearing of 0.2 eV. Each energy had a search for lower electronic states. rev-vdW-DF2's also tested for a magnet, and the other methods have spin only where it found one. Wavenumbers are with the slab held still, so by the reduced mass the stretch of a bond to one of its atoms is too low, by up to about half where that atom is much the lighter. Reactants and products are each at their lowest found, and apart, from runs that aren't among those timed here. Free molecules and solids were relaxed in rev-vdW-DF2 too, in cells and meshes of their own, and each method has one cutoff for them and the slab. Atoms count as bonded within 1.22 times the sum of their covalent radii plus 0.1 Å, and hollows of different stacking aren't told apart.", "search": "The learned potential PET-MAD began 18 scans and 40 guesses with the bonds half made, and refined the lowest, which it also tried at 24 other places. Another learned potential climbed from 32 copies of the lowest tops. DFT tried 2 of the lowest paths, and a lower one may exist. Moves between sites and conformers are taken to be faster than the step. One calculator jumped between all these structures, which is the likely cause of any warning on its trajectory's energy.", "known_errors": ["Against 15 barriers of small molecules on Ru, Rh, Ir and NiAl, derived from measurements (three are those of functionals that match molecular beams, one of them RPBE), the mean absolute error was 0.41 eV (46% of the mean size) in rev-vdW-DF2, 0.50 (55%) in r²SCAN+rVV10, 0.35 (39%) in optB88-vdW and 0.16 (18%) in RPBE. On average rev-vdW-DF2 put the 7 from the gas 0.56 eV (77%) too low, the 5 splittings on the surface 0.29 eV (31%) too low and the 3 recombinations 0.28 eV (22%) too high. In rev-vdW-DF2, 29 differences between them of over 0.2 eV (0.87 on average) were 58% off, and 86% had the right sign. So rev-vdW-DF2 missed our pass mark (0.2 eV and 25%, with differences under 50% off and 85% right in sign). RPBE met it. Trends between faces are barely tested. No measured case had a halogen, a precursor or a large ligand, or was on Mo or a silicide.", "A random 162 steps were searched again on PET-MAD alone, about three times as hard and from another seed. In rev-vdW-DF2 its top was over 0.1 eV lower (about 14% of a typical barrier) in 24, and that much higher in 11. Only 10 of the lower ones were converged saddles that lead to the products, and those were at most 0.5 eV lower.", "As a test of the program alone, VASP made r²SCAN+rVV10 single points on the same structures for 1099 steps of smaller fragments without spin. Its barriers differed from our DFT code's by a mean 0.004 eV (0.6% of their mean size), and by at most 0.03."], "outcome": "The top is a saddle that was converged on DFT's forces, with a negative curvature along its mode. DFT relaxations from its two sides gave the structures before and after it. Those could stop at 0.05 eV/Å, so either may be a shelf and no true minimum.", "top_above_the_reactants_eV": {"rev-vdW-DF2": 1.57, "r²SCAN+rVV10": 1.73, "optB88-vdW": 1.54, "RPBE": 1.61, "range": "0.19 eV, 12% of their mean size (0.19 eV without RPBE)"}, "top_above_the_free_molecule_eV": {"rev-vdW-DF2": -0.65, "r²SCAN+rVV10": -0.74, "optB88-vdW": -0.7, "RPBE": -0.12, "range": "0.62 eV, 112% of their mean size (0.09 eV without RPBE)", "signs": "agree"}, "reaction_energy_eV": {"rev-vdW-DF2": 0.88, "r²SCAN+rVV10": 1.12, "optB88-vdW": 0.78, "RPBE": 0.89, "range": "0.34 eV, 37% of their mean size (0.34 eV without RPBE)", "signs": "agree"}, "rates": {"about": "By transition-state theory, at kT/h over the highest in free energy of the top and the two sides, with no tunnelling, diffusion or count of equivalent paths. Where two fragments meet, a constant is per site, and is to be multiplied by both coverages. The adsorbate's atoms vibrate harmonically on a rigid slab, with imaginary modes and those under 50 cm⁻¹ raised to that, which understates the entropy of what is loosely bound.", "°C": [200, 300, 400], "forward": {"rev-vdW-DF2_zero_point_change_to_the_top_eV": -0.2, "rev-vdW-DF2_prefactor_over_the_top_at_300_°C_per_s": "1.5e+13", "log10_rate_constant_per_s": {"rev-vdW-DF2": [-1.5, 1.2, 3.0], "r²SCAN+rVV10": [-3.2, -0.2, 1.9], "optB88-vdW": [-1.2, 1.4, 3.2], "RPBE": [-2.0, 0.8, 2.7], "range": [2.0, 1.6, 1.3], "range_without_RPBE": [2.0, 1.6, 1.3]}}, "backward": {"rev-vdW-DF2_zero_point_change_to_the_top_eV": -0.06, "rev-vdW-DF2_prefactor_over_the_top_at_300_°C_per_s": "1.4e+13", "log10_rate_constant_per_s": {"rev-vdW-DF2": [6.4, 7.7, 8.5], "r²SCAN+rVV10": [7.3, 8.4, 9.1], "optB88-vdW": [5.6, 7.0, 8.0], "RPBE": [6.0, 7.3, 8.2], "range": [1.7, 1.4, 1.1], "range_without_RPBE": [1.7, 1.4, 1.1]}}, "from_the_gas": {"about": "Of an ideal gas that is trapped at every collision, and then either leaves or takes this step, on 15 sites a nm².", "collisions_per_site_and_s_at_10_Pa": [16000.0, 14000.0, 13000.0], "log10_chance_per_collision": {"rev-vdW-DF2": [0.0, 0.0, 0.0], "r²SCAN+rVV10": [0.0, 0.0, 0.0], "optB88-vdW": [0.0, 0.0, 0.0], "RPBE": [-0.8, -1.2, -1.4], "range": [0.8, 1.2, 1.4], "range_without_RPBE": [0.0, 0.0, 0.0]}}}, "in_rev-vdW-DF2": {"apart": {"C2H2*": "C to 2 Al (×2)", "CHC*": "C to 3 Al; C to 2 Al", "H*": "H to 1 Al"}, "along_the_path": {"before": {"eV_against_the_top_on_the_structures_mesh": -1.57, "parting_C3–H4_Å": 1.1, "bonded": "C to 2 Al (×2)"}, "top": {"eV_against_the_top_on_the_structures_mesh": 0.0, "parting_C3–H4_Å": 1.89, "bonded": "C to 2 Al (×2); H to 1 Al"}, "after": {"eV_against_the_top_on_the_structures_mesh": -0.11, "parting_C3–H4_Å": 2.73, "bonded": "C to 2 Al (×2); H to 1 Al"}}, "at_the_top": {"bonds_to_the_slab_Å": {"C1–Al(s)": [2.12, 2.22], "C3–Al(s)": [1.93, 2.22], "H4–Al(s)": [1.71]}, "own_bonds_Å": {"C1–H2": 1.1, "C1–C3": 1.34}, "bader_charge_e": -2.27, "bader_charges_e": {"C1": -0.82, "H2": 0.09, "C3": -0.99, "H4": -0.56}, "work_function_eV": {"clean": 4.06, "with_it": 4.09}, "largest_move_of_a_slab_atom_Å": 0.54, "wavenumbers_cm-1": "581i 212 246 284 387 431 558 601 867 1229 1406 3017", "structure_Å": "C1 0.00 0.00 1.69; H2 0.37 0.55 2.57; C3 0.02 -1.31 1.40; H4 1.58 -2.34 1.63; Al(s) -1.41 0.76 0.30; Al(s) 1.31 -0.27 -0.08; Al(s) -0.80 -2.51 0.13; Al(s) 2.38 -3.10 0.32"}}, "notes": ["No barrier was sought between the gas and its adsorbed state."], "doubts": ["Some of these results are doubtful; see the notes after them."], "notes_on_the_results": {"doubts": ["CHC* moves distant atoms of the slab by up to 0.54 Å, so its energy may include a change of the face itself."]}, "run_times": ["a search for a fragment's poses with the learned potential PET-MAD (92 atoms): 140 s on 16 vCPUs (AMD EPYC).", "a search for a step's saddles with the learned potential PET-MAD (92 atoms): 353 s on 16 vCPUs (AMD EPYC).", "rev-vdW-DF2 search for a saddle and its ends in our DFT code, with the learned potential PET-MAD choosing the steps (92 atoms): 694 s on 16 vCPUs (AMD EPYC).", "rev-vdW-DF2 relaxation of a slab in our DFT code (88 atoms): 45 s on 16 vCPUs (AMD EPYC).", "rev-vdW-DF2 single point on a slab in our DFT code, with a search for lower electronic states, 3 runs (88 to 92 atoms): 23 to 249 s each on 16 vCPUs (AMD EPYC).", "r²SCAN+rVV10 single point on a slab in our DFT code, with a search for lower electronic states, 2 runs (88 to 92 atoms): 96 to 116 s each on 16 vCPUs (AMD EPYC).", "optB88-vdW single point on a slab in our DFT code, with a search for lower electronic states, 2 runs (88 to 92 atoms): 29 to 48 s each on 16 vCPUs (AMD EPYC).", "RPBE single point on a slab in our DFT code, with a search for lower electronic states, 2 runs (88 to 92 atoms): 28 to 31 s each on 16 vCPUs (AMD EPYC).", "searches for saddles and their ends with a learned potential, and not DFT (92 atoms): 23 s on one shared H100.", "rev-vdW-DF2 force constants of an adsorbate by finite differences in our DFT code (92 atoms): 594 s on 16 vCPUs (AMD EPYC)."]}